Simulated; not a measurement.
{"formula": "Co2Mn3Fe(PO4)6", "space_group": "P1", "property": "band gap and magnetic moments under pressure", "method": {"name": "r²SCAN+U (U = 2.3 eV on Co, 1.7 eV on Mn and 2.5 eV on Fe), from cells of slightly less and more volume with the shape and atoms relaxed, at 0 K", "program": "dft", "known_error": "In our tests of r²SCAN on nine mostly stiff crystals without moments, the gap's dE/d ln V was on average 1.0 eV from the measured one and its dE/dP 7 meV per GPa, though a soft crystal's error per GPa can be many times that, and those tests say nothing of a magnet's slopes."}, "notes": ["The remaining notes are on the crystal's structure and ground state.", "In our tests on oxides, the gap in r²SCAN with a U missed measured ones by 0.5 eV on average, and was about as often too wide as too narrow.", "r²SCAN+U can choose the wrong magnetic order, or give one to a crystal that really has none.", "With a U, an order of the d orbitals can distort a crystal far more than it really does."], "caution": "Some of these results are doubtful; see the notes after them.", "values": {"gap_slope_with_pressure_meV_per_GPa": null, "gap_slope_with_log_volume_eV": null, "least_direct_gap_slope_with_log_volume_eV": -1.03, "log_moment_slope_with_log_volume": 0.21, "hydrostatic_bulk_modulus_GPa": 147}, "structure": {"cell": {"a": 8.294, "b": 8.377, "c": 8.427, "alpha": 119.57, "beta": 90.34, "gamma": 119.02}, "sites": [["Co", "1a", 0, 0, 0], ["Co", "1a", 0.4953, 0.9961, 0.4946], ["Mn", "1a", 0.1337, 0.7081, 0.8516], ["Mn", "1a", 0.6392, 0.7124, 0.3544], ["Mn", "1a", 0.8543, 0.2803, 0.1369], ["Fe", "1a", 0.3541, 0.2846, 0.6388], ["P", "1a", 0.0363, 0.7795, 0.5312], ["P", "1a", 0.2467, 0.4972, 0.0402], ["P", "1a", 0.4595, 0.2144, 0.2488], ["P", "1a", 0.5406, 0.7938, 0.7477], ["P", "1a", 0.7466, 0.4958, 0.9574], ["P", "1a", 0.9461, 0.1962, 0.4468], ["O", "1a", 0.0434, 0.8088, 0.7287], ["O", "1a", 0.0806, 0.318, 0.061], ["O", "1a", 0.1093, 0.1713, 0.4788], ["O", "1a", 0.1931, 0.6306, 0.0086], ["O", "1a", 0.2361, 0.9548, 0.5477], ["O", "1a", 0.2609, 0.053, 0.0924], ["O", "1a", 0.3028, 0.3683, 0.8803], ["O", "1a", 0.3775, 0.8186, 0.8031], ["O", "1a", 0.4092, 0.6722, 0.2404], ["O", "1a", 0.4506, 0.1733, 0.4087], ["O", "1a", 0.5104, 0.5791, 0.6942], ["O", "1a", 0.5108, 0.4475, 0.3291], ["O", "1a", 0.5612, 0.8282, 0.5805], ["O", "1a", 0.5868, 0.313, 0.7609], ["O", "1a", 0.6149, 0.1817, 0.1708], ["O", "1a", 0.6758, 0.6091, 0.1162], ["O", "1a", 0.7427, 0.9794, 0.911], ["O", "1a", 0.7439, 0.0059, 0.4201], ["O", "1a", 0.8206, 0.3809, 0.9986], ["O", "1a", 0.8801, 0.8158, 0.4941], ["O", "1a", 0.9104, 0.6848, 0.948], ["O", "1a", 0.9295, 0.1645, 0.2466], ["O", "1a", 0.969, 0.4044, 0.6036], ["O", "1a", 0.992, 0.5539, 0.3714]], "relaxed_in": "r²SCAN+U (U = 2.3 eV on Co, 1.7 eV on Mn and 2.5 eV on Fe)", "starting_structure": "a calculated one from the Alexandria database"}, "ground_state": {"method": "r²SCAN+U", "program": "dft", "energy_above_hull_meV_per_atom": 26, "band_gap_eV": 0.76, "magnetic_order": "ferrimagnetic", "kind_of_order_is_decided_in_this_method": false}, "notes_on_the_results": {"notes": ["With 2% less and more volume (steps of 0.02 in ln V), and the shape and atoms relaxed, in the same magnetic order, the pressure changes by +3.07 and −2.79 GPa, which is a bulk modulus of 147 GPa. Each 1% of volume changes a by 0.34%, b by 0.35% and c by 0.29%, and the angles too.", "The r²SCAN+U gap changes by +32 meV when squeezed and by −23 meV when stretched. Those make no single slope. The squeezed side alone gives a dE/d ln V of −1.60 eV and the stretched side −1.15, and neither counts as a result.", "The least direct gap changes by +24 meV when squeezed and by −17 meV when stretched, so its dE/d ln V is −1.03 eV and its dE/dP is 7.0 meV per GPa.", "The integral of the spin density's size, which is 0.60 μB per atom, changes by −0.39% when squeezed and by +0.44% when stretched, so d ln m/d ln V is 0.21. The net moment doesn't change.", "The remaining notes are on the crystal's structure and ground state.", "The crystal's relaxation began in space group R3 with 36 atoms in the primitive cell, and didn't keep that symmetry.", "The magnetic order is undecided, since the lowest states are too close to rank with confidence."]}, "run_times": {"this_property": ["r²SCAN+U relaxation in a fixed cell, 11 runs (36 atoms, 5×5×5 k-mesh, spin-polarised): from 8.4 min (5 steps) to 48 min (9 steps) on 16 vCPUs, summing to 4.8 h.", "r²SCAN+U single point with band energies, 3 runs (36 atoms, 5×5×5 k-mesh, spin-polarised): from 2.8 min (bands at 51 k-points) to 4.6 min (bands at 52 k-points) on 16 vCPUs (Intel Xeon), summing to 11 min.", "Together these used 80 vCPU-hours."]}}